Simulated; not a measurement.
{"formula": "Dy3CuSnS7", "space_group": "P6_3", "property": "electric field gradients and quadrupole couplings", "method": {"name": "r²SCAN", "program": "our DFT code", "known_error": "In our tests on 74 crystals, 83 quadrupole couplings of various elements lay typically 10% from the measured ones, and within 25% four times in five, though small ones can be far off."}, "notes": ["The gradients are for atoms at rest. Vzz is the tensor's principal value of largest size. A coupling is the size of eQVzz/h, for the isotope's tabulated quadrupole moment Q (Stone, IAEA, INDC(NDS)-0833, 2021). A site's number counts its element's sites in the structure's order.", "Spin–orbit coupling is left out, which can move the gradients at and beside Sn. In our tests it moved some heavy elements' by next to nothing, and Bi's in Bi₂Se₃ by over half.", "Any hyperfine field from the 4f moments of Dy is left out.", "The remaining notes are on the crystal's structure and ground state.", "Dy is calculated as trivalent, with its 4f electrons held in the core, so their moment and levels are left out. Its PAW file is pslibrary's, regenerated with an added f projector that was set by agreement with VASP.", "r²SCAN puts Cu's and Ag's filled d levels too high, so such a compound's gap is typically 0.6 to 1.1 eV too narrow, and can close.", "The ground state's values with spin–orbit coupling are our DFT code's without it, plus the changes that VASP finds in r²SCAN, since our DFT code can't add it with our PAW files that hold 4f electrons in the core."], "structure": {"cell": {"a": 9.712, "c": 6.245}, "sites": [["Dy", "6c", 0.1532, 0.3602, 0], ["Cu", "2a", 0, 0, 0.1158], ["Sn", "2b", "1/3", "2/3", 0.4348], ["S", "2b", "1/3", "2/3", 0.8162], ["S", "6c", 0.0825, 0.5607, 0.2544], ["S", "6c", 0.1165, 0.2613, 0.5823]], "relaxed_in": "r²SCAN", "starting_structure": "a calculated one from the Materials Project"}, "values": {"sites": {"Dy": {"Vzz_1e21_V_per_m2": null}, "Cu": {"Vzz_1e21_V_per_m2": 9.7, "asymmetry": 0.0, "Vzz_axis": "along c", "isotope": "63Cu", "quadrupole_coupling_size_MHz": 51.6, "highest_NQR_line_MHz": 25.8}, "Sn": {"Vzz_1e21_V_per_m2": -3.28, "asymmetry": 0.0}, "S1": {"Vzz_1e21_V_per_m2": 14.0, "asymmetry": 0.0, "isotope": "33S", "quadrupole_coupling_size_MHz": 23.5, "highest_NQR_line_MHz": 11.7}, "S2": {"Vzz_1e21_V_per_m2": 11.2, "asymmetry": 0.11, "isotope": "33S", "quadrupole_coupling_size_MHz": 18.9, "highest_NQR_line_MHz": 9.45}, "S3": {"Vzz_1e21_V_per_m2": 3.06, "asymmetry": 0.41, "isotope": "33S", "quadrupole_coupling_size_MHz": 5.13, "highest_NQR_line_MHz": 2.64}}}, "ground_state": {"method": "r²SCAN", "program": "our DFT code", "energy_above_hull_meV_per_atom": 11, "magnetic_order_without_4f_moments": "none"}, "notes_on_the_results": {"notes": ["In 10²¹ V/m², Vzz comes out as −10.8 (asymmetry 0.21) at Dy. That isn't given as a value, since the 4f electrons are frozen as a round shell, which leaves out their own gradient.", "By Löwdin's projections, Cu's d orbitals hold 9.75 electrons, and dxy + dx²−y² − (dxz + dyz)/2 − dz² is −0.09, with z along the axis of Vzz. These counts move charge from anions to cations, so they compare only between sites with like neighbours, and to about 0.03 electron. A positive imbalance makes Vzz more positive, but uneven p orbitals, which aren't counted, often outweigh it."]}, "run_times": {"this_property": ["Our DFT code, r²SCAN single point with electric field gradients (24 atoms, 96 k-points): 40 s on 4 vCPUs (AMD EPYC).", "Our DFT code, r²SCAN single point (24 atoms, 96 k-points): 51 s on 4 vCPUs (AMD EPYC).", "Together these used 6.1 vCPU-minutes."]}}